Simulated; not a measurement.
{"formula": "BaPdNpS3", "space_group": "P2_1/m", "property": "relaxed structure and formation energy", "method": {"name": "r²SCAN", "program": "dft", "known_error": "On compounds of Pa to Cm in our tests, with or without rVV10, it missed over 50 measured formation enthalpies by 0.07 to 0.08 eV per atom and 147 volumes by 2.2% on average."}, "notes": ["A learned potential took the relaxation's first steps, and DFT finished it. No distortion of lower symmetry was looked for, except any that an order of spins or orbitals brings, so the crystal may be unstable against one.", "The values with spin–orbit coupling rest on a further run, with no atom moved and the spins started along c. All the others leave it out. With Pa to Cm we haven't tested the coupling's effect on the formation energy against measurement, and it can differ much between functionals and between programs.", "The hull is built from a list of measured and predicted phases of these elements, in the same method. Most of those were relaxed by a learned potential and then loosely by DFT, which in a few left the potential's cell as it was.", "In our tests the cohesive energies of 22 transition metals missed by 0.4 eV per atom on average, and a compound carries its elements' errors in proportion.", "In our tests the cohesive energies of Th to Cm missed by up to 1 eV per atom.", "The states at the Fermi level are averaged over about 0.1 eV.", "A label such as S1 counts that element's sites, in the structure's order.", "The formation energy is relative to bcc Ba, fcc Pd (ferromagnetic in r²SCAN, unlike the real metal; the moments lower that metal by about 10 meV per Pd atom), α-Np and orthorhombic S₈.", "Our list of phases has no other structure of this formula, so none was compared.", "A partly filled 5f shell has several states in r²SCAN, and a calculation can end in one that is up to 0.1 eV per atom above the lowest, with another gap and another ranking of the magnetic orders. In our tests, r²SCAN's volumes for metals with moments on uranium, plutonium or americium ran from 6% too small to 15% too large.", "The moments on neptunium are the spins alone, without the orbital moment, which opposes the spin and is usually as large or larger. The real moments on neptunium, and their order, may be quite different, and in many such metals they vanish.", "Neptunium has no stable isotope, so this crystal is radioactive.", "DFT can miss strong correlation in the 5f bands of neptunium, so the real states at the Fermi level may be quite different.", "r²SCAN can give a metal moments that are too large, or that the real one lacks, and can choose the wrong order."], "values": {"formation_energy_eV_per_atom": -1.786, "energy_above_hull_meV_per_atom": 31, "cohesive_energy_eV_per_atom": 5.01, "band_gap_eV": 0.0, "states_at_fermi_level_per_eV_per_atom": 0.36, "unenhanced_sommerfeld_coefficient_mJ_per_K2_per_mol_of_atoms": 0.85, "density_g_per_cm3": 6.32, "volume_Å3_per_atom": 25.26, "magnetic_order": "antiferromagnetic", "kind_of_order_is_decided_in_this_method": true, "net_moment_μB_per_formula_unit": 0.0, "formation_energy_with_spin_orbit_eV_per_atom": -1.765, "band_gap_with_spin_orbit_eV": 0.0, "states_at_fermi_level_with_spin_orbit_per_eV_per_atom": 0.4, "dimensions_of_bonding": 3, "is_polar": false, "nearest_neighbours_Å": {"Pd–S": 2.4, "Np–S": 2.67, "Ba–S": 3.21}, "neighbours": {"Ba": "7 S at 3.21 to 3.28 Å and 1 Pd at 3.27 Å", "Pd": "4 S (2 at 2.40 and 2 at 2.76 Å, the nearest two 116° apart), 2 Pd at 2.70 Å, 1 Ba at 3.27 Å and 2 Np at 3.30 Å", "Np": "6 S at 2.67 to 2.83 Å and 2 Pd at 3.30 Å [NpS₆ octahedron, angles 83 to 98°]", "S1": "1 Pd at 2.76 Å, 2 Np at 2.78 Å and 3 Ba (2 at 3.25 and 1 at 3.28 Å)", "S2": "3 Np (1 at 2.81 and 2 at 2.83 Å) and 2 Ba at 3.21 Å", "S3": "3 Pd (2 at 2.40 and 1 at 2.76 Å), 1 Np at 2.67 Å and 2 Ba at 3.24 Å"}, "lowest_mixture_of_other_formulas": [{"formula": "BaNpS3", "space_group": "Pnma", "share_of_atoms": 0.833, "formation_energy_eV_per_atom": -2.18, "structure_is_by_analogy": true}, {"formula": "Pd", "share_of_atoms": 0.167}], "energy_above_that_mixture_meV_per_atom": 31}, "structure": {"cell": {"a": 8.531, "b": 4.081, "c": 9.122, "beta": 107.35}, "sites": [["Ba", "2e", 0.2019, 0.25, 0.2399], ["Pd", "2e", 0.1032, 0.25, 0.5595], ["Np", "2e", 0.6844, 0.25, 0.1692], ["S", "2e", 0.1079, 0.25, 0.8635], ["S", "2e", 0.55, 0.25, 0.8481], ["S", "2e", 0.7641, 0.25, 0.4757]], "relaxed_in": "r²SCAN", "before_relaxation": {"source": "a calculated one from the Alexandria database", "space_group": "P2_1/m", "cell": {"a": 8.447, "b": 4.063, "c": 9.054, "beta": 106.23}, "sites": [["Ba", "2e", 0.1978, 0.25, 0.2449], ["Pd", "2e", 0.1022, 0.25, 0.5817], ["Np", "2e", 0.6782, 0.25, 0.1624], ["S", "2e", 0.1144, 0.25, 0.8672], ["S", "2e", 0.5496, 0.25, 0.8474], ["S", "2e", 0.764, 0.25, 0.4672]]}}, "notes_on_the_results": {"notes": ["Through its 7 S, Ba shares faces with 2 Ba, edges with 2 Ba, 3 Pd and 4 Np, and corners with 3 Pd and 6 Np. Through its 4 S, Pd shares edges with 3 Ba, 2 Pd and 2 Np, and corners with 3 Ba, 2 Pd (Pd–S–Pd 116°) and 1 Np. Through its 6 S, Np shares edges with 4 Ba, 2 Pd and 4 Np, and corners with 6 Ba and 1 Pd."]}, "run_times": {"relaxation_and_ground_state": ["The learned potential PET-OMat, first guess at the structure, which DFT may not use (12 atoms): 10 s on 4 vCPUs (AMD EPYC).", "r²SCAN single point (12 atoms, 36 k-points, spin-polarised): 1.8 min on 4 vCPUs (Intel Xeon).", "r²SCAN single point, 12 runs (spin-polarised): from 25 s to 4.0 min (both of those: 24 atoms, 60 k-points, light settings) on 16 vCPUs, summing to 19 min.", "r²SCAN single point (24 atoms, 144 k-points, spin-polarised): 16 min on 32 vCPUs (Intel Xeon).", "r²SCAN relaxation (12 atoms, 144 k-points, spin-polarised, 10 steps): 4.4 min on 16 vCPUs (Intel Xeon).", "r²SCAN relaxation, 2 runs (24 atoms, spin-polarised): 27 min (72 k-points, 6 steps) and 66 min (144 k-points, 8 steps) on 32 vCPUs (Intel Xeon).", "r²SCAN relaxation, with its SCF unconverged, 2 runs (24 atoms, spin-polarised): 8.2 min (144 k-points) and 8.5 min (72 k-points) on 16 vCPUs (Intel Xeon).", "r²SCAN single point, with its SCF unconverged (24 atoms, 144 k-points, spin-polarised): 9.8 min on 16 vCPUs (Intel Xeon).", "r²SCAN single point with band energies (24 atoms, 144 k-points, bands at 129 k-points, spin-polarised): 6.4 min on 16 vCPUs (Intel Xeon).", "r²SCAN single point with density of states (24 atoms, 42 k-points, 336-point k-mesh for the density of states, spin-polarised): 4.2 min on 16 vCPUs (Intel Xeon).", "r²SCAN+SOC single point with density of states (24 atoms, 42 k-points, 336-point k-mesh for the density of states): 27 min on 16 vCPUs (AMD EPYC).", "Together these used 82 vCPU-hours."]}}